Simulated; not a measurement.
{"formula": "LaNi5B2", "space_group": "Immm", "property": "electric field gradients and quadrupole couplings", "method": {"name": "r²SCAN", "program": "our DFT code", "known_error": "In our tests on 74 crystals, 83 quadrupole couplings of various elements lay typically 10% from the measured ones, and within 25% four times in five, though small ones can be far off."}, "notes": ["The gradients are for atoms at rest. Vzz is the tensor's principal value of largest size. A coupling is the size of eQVzz/h, for the isotope's tabulated quadrupole moment Q (Stone, IAEA, INDC(NDS)-0833, 2021). A site's number counts its element's sites in the structure's order."], "caution": "Some of these results are doubtful; see the notes after them.", "values": {"sites": {"La": {"Vzz_1e21_V_per_m2": -15.9, "asymmetry": 0.77, "isotope": "139La", "quadrupole_coupling_size_MHz": 79.0, "highest_NQR_line_MHz": 15.9}, "Ni1": {"Vzz_1e21_V_per_m2": 2.02, "asymmetry": 0.65, "isotope": "61Ni", "quadrupole_coupling_size_MHz": 7.93, "highest_NQR_line_MHz": 4.23}, "Ni2": {"Vzz_1e21_V_per_m2": 3.04, "asymmetry": 0.74, "isotope": "61Ni", "quadrupole_coupling_size_MHz": 11.9, "highest_NQR_line_MHz": 6.48}, "B": {"Vzz_1e21_V_per_m2": 0.32, "asymmetry": 0.27, "Vzz_axis": "along a", "isotope": "11B", "quadrupole_coupling_size_MHz": 0.315, "highest_NQR_line_MHz": 0.159}}}, "structure": {"cell": {"a": 3.459, "b": 6.159, "c": 8.761}, "sites": [["La", "2a", 0, 0, 0], ["Ni", "2d", 0.5, 0, 0.5], ["Ni", "8l", 0, 0.1886, 0.3356], ["B", "4j", 0.5, 0, 0.273]], "relaxed_in": "r²SCAN", "starting_structure": "a calculated one from the Alexandria database"}, "ground_state": {"method": "r²SCAN", "program": "our DFT code", "energy_above_hull_meV_per_atom": 68, "magnetic_order": "none"}, "notes_on_the_results": {"notes": ["By Löwdin's projections, B's p orbital along the axis of Vzz holds 0.89 electrons, and the two across it 0.96 each on average. These counts move charge from anions to cations, so they compare only between sites with like neighbours, and to about 0.03 electron. In our tests an imbalance of under 0.2 electron followed the gradient poorly.", "The gradient at Ni1 and Ni2 is less sure than the known error says. In our repeats of gradients over 0.3 × 10²¹ V/m² that passed our other checks, our DFT code's and VASP's sizes differed by over a quarter at 17 of 48 sites of Ni and 12 of 44 of Ir, against 4% of all others.", "At La, Ni1 and Ni2, a coarser mesh of k-points may change the gradient by up to a quarter, or by 0.04 × 10²¹ V/m² where it is small."]}, "run_times": {"this_property": ["Our DFT code, r²SCAN single point with electric field gradients, 2 runs (8 atoms): 20 s (2,160 k-points) and 25 s (4,320 k-points) on 16 vCPUs (AMD EPYC).", "Our DFT code, r²SCAN single point (8 atoms, 1,152 k-points): 36 s on 4 vCPUs (AMD EPYC).", "Together these used 14 vCPU-minutes."]}}